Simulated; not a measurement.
{"molecule": "AsMe2(iPr)", "what": "The cross section and rate for the ionisation of isopropyldimethylarsine by electrons, with its polarisability, in the gas", "formula": "C5H13As", "ligands": {"Me": "methyl", "iPr": "isopropyl"}, "about": "Each species is calculated as one molecule in vacuum, in its lowest form found. Molecules are chosen to fill series, and some have never been made.", "series": ["The ions of MMe2(iPr), in the gas", "The ions of As(iPr)X2, in the gas", "The ions of AsMe2X, in the gas", "The ions of AsMe₃₋ₙ(iPr)ₙ, in the gas"], "method": {"structure": "The lowest form found of the neutral, a singlet, from starts that the learned potential OrbMol-v2 proposed. It was relaxed in ωB97X-D3(BJ), in PySCF.", "cross_section": "The binary-encounter-Bethe (BEB) model of Kim and Rudd (Phys. Rev. A 50, 3954), a formula with no fitted constant, on the binding and kinetic energies of Hartree–Fock orbitals from PySCF 2.15.1. Those are in def2-TZVP. The level with the largest share (96%) of the orbital that ωB97X-D3(BJ)'s ion lacks is moved to ωB97M-V's vertical ionisation energy, as is any that lies above that, and the others keep Hartree–Fock's energies, which are often too deep. The rates depend strongly on those levels, so they're rougher than the peak. It's the total over all the ions that a collision gives, but leaves out excitation followed by autoionisation. Orbitals of like energies are listed together. Atoms beyond Ne have that basis uncontracted, and SBKJC core potentials, after Huo and Kim (Chem. Phys. Lett. 319, 576). Ionisation from those cores is left out.", "on_G₀W₀'s_levels": "The same sum, on ωB97X-D3(BJ)'s orbitals in that basis, with their binding energies from PySCF's G₀W₀ (density-fitted, by analytic continuation), and with no level moved. Each estimates a band of the photoelectron spectrum, without spin–orbit coupling, though beyond about 20 eV a real band often breaks up into satellites. Levels that DFT puts deeper than 40 eV only keep DFT's energies, and are marked so. A level's make-up is Löwdin's, in the free atoms' orbitals.", "dipole_and_polarisability": "ωB97M-V without its VV10 term, in PySCF, with all electrons in x2c-TZVPPall and diffuse functions. The polarisability is the electronic part alone, from the dipole in small static fields."}, "checks_against_measurements": ["On 13 measured peak cross sections of main-group molecules (etchants, CO2 and halides of Si, Ga, Ge and Sn), BEB on Hartree–Fock's levels is off by a mean of 1.54 Å² (20.6%), and it misses the limits that were set beforehand (20% in values, 50% in their differences, and 85% of those with the right sign). Its mean signed error is -9.8%, and its largest is 3.71 Å². Its differences between related molecules are 38% off, and 10 of the 11 that are clearly not zero have the right sign. On those 13, BEB on G₀W₀'s levels is off by 22.7%, and misses the limits too. On 7 more (alcohols, oxides of nitrogen and C2H2), which are too few to judge, the two are off by 12.5% and 20.6%, or 16.1% and 19.5% with a rough value for SiMe4.", "The rates, and the cross sections away from the peak, aren't checked.", "On 240 measured photoelectron bands up to 20 eV, of 50 small closed-shell molecules with no metal (matched in order), G₀W₀ is off by a mean of 0.24 eV (1.6%) and at most 1.0 eV, which passes the limit of 3% that was set beforehand. On 58 measured first bands of closed shells, many with heavy atoms, G₀W₀ is off by a mean of 0.15 eV (1.3%) and at most 0.5 eV, which passes the limit of 3% that was set beforehand. Radicals' aren't checked.", "On 16 measured polarisabilities (of hydrides, halides, three metallocenes and OsO4), ωB97M-V is off by a mean of 0.31 Å³ (3.6%), which passes the limit of 6% that was set beforehand, as do its trends. It had no case like this one, so this counts as unchecked."], "vertical_ionisation_energy_eV": {"ωB97M-V": 8.38, "PBE0-D3(BJ)": 8.28, "r²SCAN-D4": 8.26, "B2GP-PLYP-D3(BJ)": 8.37, "CCSD(T)": 8.48}, "Hartree–Fock_orbitals_[binding_eV,kinetic_eV,electrons]": [[8.8, 19.2, 2, "moved to the ionisation energy"], [10.9, 28.8, 2], [11.6, 28.0, 2], [13.1, 31.1, 4], [14.5, 27.6, 4], [14.9, 26.0, 4], [15.5, 25.0, 4], [16.2, 22.7, 2], [16.7, 25.3, 2], [19.2, 22.0, 2], [21.9, 30.7, 2], [25.2, 34.1, 4], [26.5, 28.5, 2], [28.9, 32.3, 2], [305.3, 435.9, 10]], "BEB_cross_section_Å²": {"10 eV": 0.444, "12 eV": 1.13, "15 eV": 2.73, "20 eV": 6.8, "30 eV": 12.6, "50 eV": 17.3, "70 eV": 18.0, "100 eV": 17.3, "200 eV": 13.4, "500 eV": 7.71, "1000 eV": 4.64}, "its_peak": {"eV": 70, "Å²": 18.0}, "BEB_rate_coefficient_for_Maxwellian_electrons_m³_per_s": {"kT = 2 eV": {"value": 6.3e-16, "with_the_methods'_highest_and_lowest_ionisation_energies": [6e-16, 6.7e-16]}, "kT = 3 eV": {"value": 4.3e-15, "with_the_methods'_highest_and_lowest_ionisation_energies": [4.2e-15, 4.5e-15]}, "kT = 5 eV": {"value": 2.6e-14, "with_the_methods'_highest_and_lowest_ionisation_energies": [2.5e-14, 2.6e-14]}, "kT = 10 eV": {"value": 1.3e-13, "with_the_methods'_highest_and_lowest_ionisation_energies": [1.3e-13, 1.3e-13]}}, "on_G₀W₀'s_levels": {"G₀W₀_levels_[binding_eV,kinetic_eV,electrons,make-up]": [[8.6, 20.3, 2, "60% As 4p"], [10.3, 29.4, 2, "56% C 2p, 24% As 4p"], [11.0, 29.2, 2, "65% C 2p, 23% As 4p"], [12.3, 31.5, 4, "63% C 2p, 34% H 1s"], [13.6, 28.3, 4, "62% C 2p, 36% H 1s"], [14.0, 26.5, 4, "59% C 2p, 37% H 1s"], [14.5, 25.4, 4, "62% C 2p, 32% H 1s"], [15.1, 22.9, 2, "61% C 2p, 26% H 1s"], [15.5, 25.8, 2, "68% C 2p, 25% H 1s"], [17.4, 24.0, 2, "43% C 2p, 24% As 4s"], [19.5, 30.6, 2, "30% C 2s, 28% H 1s"], [22.2, 35.0, 4, "50% C 2s, 36% H 1s"], [23.1, 28.8, 2, "46% C 2s, 29% H 1s"], [24.9, 32.1, 2, "60% C 2s, 22% H 1s"], [279.4, 435.5, 10, "99% C 1s", "DFT's"]], "BEB_cross_section_Å²": {"10 eV": 0.363, "12 eV": 1.19, "15 eV": 3.3, "20 eV": 8.01, "30 eV": 14.5, "50 eV": 19.3, "70 eV": 20.0, "100 eV": 19.1, "200 eV": 14.6, "500 eV": 8.37, "1000 eV": 5.02}, "its_peak": {"eV": 68, "Å²": 20.0}, "BEB_rate_coefficient_for_Maxwellian_electrons_m³_per_s": {"kT = 2 eV": 6.7e-16, "kT = 3 eV": 4.9e-15, "kT = 5 eV": 3e-14, "kT = 10 eV": 1.5e-13}, "agreement": "Its first level, at 8.56 eV, is 2% above ωB97M-V's vertical ionisation energy. Its peak is 11% above that on Hartree–Fock's levels, and its rate at kT = 3 eV is 13% above theirs."}, "in_ωB97M-V": {"dipole_moment_D": 0.99, "mean_polarisability_Å³": 14.6}, "atoms_in_ωB97X-D3(BJ)_Å": "As 0.000 0.000 0.000; C 1.104 0.258 1.596; H 1.339 1.323 1.750; H 0.556 -0.117 2.473; H 2.040 -0.311 1.510; C -1.412 1.257 0.509; H -0.997 2.251 0.739; H -2.150 1.350 -0.300; H -1.929 0.871 1.400; C 0.179 1.445 -2.481; C 0.996 1.193 -1.214; C 2.360 0.583 -1.537; H 0.727 2.098 -3.182; H -0.034 0.498 -3.007; H -0.785 1.929 -2.260; H 1.139 2.146 -0.676; H 2.247 -0.403 -2.019; H 2.928 1.229 -2.229; H 2.974 0.446 -0.633", "run_times": ["ωB97X-D3(BJ) relaxations of a neutral species, with its vibrations, and its single points in four functionals and with spin–orbit coupling, and its ions at that structure, its Hartree–Fock orbitals and its dipole in small fields, in PySCF (19 atoms): 474 s on 8 vCPUs (AMD EPYC).", "ωB97X-D3(BJ) single points of a neutral and its cation, with the neutral's Hartree–Fock orbitals and G0W0 levels, in PySCF (19 atoms): 66 s on 8 vCPUs (Intel Xeon)."]}